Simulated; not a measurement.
{"formula": "Rb2MgHf2O6", "space_group": "R-3", "property": "spin–orbit splittings at the band edges", "method": {"name": "r²SCAN with spin–orbit coupling", "program": "dft", "known_error": "In our tests on 11 semiconductors with no atom heavier than tellurium, r²SCAN's split-off energies were typically 5% under the measured ones (in Carrier and Wei, arXiv:cond-mat/0403409), while its gaps are usually too narrow, and its spin splittings have had only one test against measurement (Sakano et al., arXiv:1205.3005)."}, "notes": ["The bands, and so the gap, were made self-consistent with spin–orbit coupling, with no atom moved.", "The crystal has an inversion, which with time reversal keeps every level twofold, so no band's spins are split.", "The remaining notes are on the crystal's structure and ground state.", "The gap in r²SCAN is typically 20 to 30% too narrow, by our tests."], "structure": {"cell": {"a": 5.507, "c": 19.741}, "sites": [["Rb", "6c", 0, 0, 0.1632], ["Mg", "3a", 0, 0, 0], ["Hf", "6c", 0, 0, 0.3412], ["O", "18f", 0.0032, 0.3249, 0.2798]], "relaxed_in": "r²SCAN", "starting_structure": "a calculated one, made by putting other elements into a structure from the Materials Project or the Crystallography Open Database and relaxing it with the learned potential PET-OMat"}, "values": {"r²SCAN_gap_without_the_coupling_eV": 4.68, "r²SCAN_gap_with_the_coupling_eV": 4.63, "valence_top_at": "Γ", "conduction_bottom_at": "Γ", "valence_spin_splitting_meV": 0, "valence_spin_splitting_coefficient_α_eV_Å": 0, "conduction_spin_splitting_meV": 0, "conduction_spin_splitting_coefficient_α_eV_Å": 0}, "ground_state": {"method": "r²SCAN", "program": "dft", "energy_above_hull_meV_per_atom": 44, "magnetic_order": "none"}, "notes_on_the_results": {"notes": ["Without the coupling, neither edge is a threefold level that lies clear of the other bands, so no split-off energy is given."]}, "run_times": {"this_property": ["r²SCAN+SOC single point with band energies (11 atoms, 4×4×4 k-mesh, with a search for the band edges over many further k-points): 13 s on 16 vCPUs (Intel Xeon)."]}}